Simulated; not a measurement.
{"formula": "La2MgAlO6", "space_group": "R-3", "property": "orbital make-up of the electronic states", "method": {"name": "r²SCAN, with Löwdin's projections of the states", "program": "our DFT code", "known_error": "In our tests on 61 crystals, our DFT code and VASP agreed within 0.05 eV on a centre and 1 point on a share nine times in ten, but another choice of orbitals often changes a share by 10 to 60% of itself, and typically moves a centre by 0.1 eV, or by 0.3 for an early metal's d and 0.7 for a metal's p."}, "notes": ["Our DFT code projects the states on free atoms' orbitals, made orthogonal by Löwdin's method, and our own script averages over energy, so counts and shares are approximate.", "A shell's centre is the mean energy of the middle 80% of its filled states, over all its element's atoms, and its marks are the means around their 10% and 90% points. Its count includes its share of the bonds, so a formally empty shell has one too.", "What a shell has below the lowest energy that is counted, as in the 2s bands of N, O and F, is left out, so its count can be short.", "Energies are from the Fermi level, and states are counted down to −12 eV. A shell may have gaps between its marks, so its centre is a mean and needn't be a level. Weight in a distant band can pull a mark far out, and the centre too.", "Densities of states are of both spins, and are converged to about 5%, except beside narrow peaks and in dips. Those at the Fermi level are averaged over about 0.1 eV, so beside a steep edge they take in its tail.", "The rest of the states lies in shells that aren't named, such as most elements' outer s, or in no orbital, as between the atoms. Most metals' empty p shells aren't projected on, so their neighbours' counts and shares take in part of that weight.", "The d shell of La is wide enough to take in part of the neighbours' states, so its weight in the filled states and at the Fermi level can be too high.", "The f shell of La is empty in the free atom, so its count is mixed in from other states, and its weight in the filled states and at the Fermi level depends much on the projection.", "The remaining notes are on the crystal's structure and ground state.", "r²SCAN can give a metal moments that are too large, or that the real one lacks, and can choose the wrong order."], "caution": "The crystal's structure or ground state is in some doubt; see the notes after the results.", "structure": {"cell": {"a": 5.522, "c": 13.168}, "sites": [["La", "6c", 0, 0, 0.2506], ["Mg", "3a", 0, 0, 0], ["Al", "3b", 0, 0, 0.5], ["O", "18f", 0.0137, 0.4467, 0.2476]], "relaxed_in": "r²SCAN", "starting_structure": "a calculated one from the Alexandria database"}, "values": {"filled_shells": {"La 5d": {"electrons_per_atom": 1.2, "centre_eV": -2.36, "lower_mark_eV": -4.0, "upper_mark_eV": -0.8}, "La 4f": {"electrons_per_atom": 0.2, "centre_eV": -1.48, "lower_mark_eV": -3.5, "upper_mark_eV": -0.4}, "Al 3p": {"electrons_per_atom": 0.6, "centre_eV": -3.3, "lower_mark_eV": -4.3, "upper_mark_eV": -1.8}, "O 2p": {"electrons_per_atom": 5.0, "centre_eV": -1.86, "lower_mark_eV": -4.0, "upper_mark_eV": -0.4}}, "states_at_the_fermi_level_per_eV_per_atom": 0.37, "mean_states_per_eV_per_atom_in_ranges_from_the_fermi_level": {"−1.5 to 0 eV": 0.95, "−0.3 to 0 eV": 0.61, "0 to 0.3 eV": 0.33, "0 to 1.5 eV": 0.067}, "shares_at_the_fermi_level_percent": {"O 2p": 93, "La 5d": 3, "La 4f": 1, "the rest": 3}, "states_at_the_fermi_level_per_eV_per_atom_of_its_element": {"La 5d": 0.051, "La 4f": 0.019, "Al 3p": 0.008, "O 2p": 0.57}}, "ground_state": {"method": "r²SCAN", "program": "our DFT code", "energy_above_hull_meV_per_atom": 89, "magnetic_order": "ferromagnetic"}, "notes_on_the_results": {"notes": ["Within 1.5 eV of the Fermi level the density of states, per eV and atom and averaged over about 0.1 eV, is highest (1.15) at −0.90 eV. It stays above half of that from −2.78 to −0.18 eV, which reaches beyond those 1.5 eV. Within 1.5 eV of the Fermi level it is lowest (0.000) at the upper end of that range.", "The remaining notes are on the crystal's structure and ground state.", "The crystal's carriers and moments are those of holes in its anions' p bands. A functional without exact exchange spreads such holes too far, and so can a hybrid on the same symmetric structure. A real crystal would probably trap them, on single anions or in bonds between two, and not be a magnetic metal."]}, "run_times": {"this_property": ["Our DFT code, r²SCAN single point with density of states (10 atoms, 8×8×8 k-mesh, 15×15×15 k-mesh for the density of states, spin-polarised): 35 s on 16 vCPUs (AMD EPYC)."]}}